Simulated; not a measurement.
{"formula": "TiRh5P", "space_group": "P4/mmm", "property": "plasma frequency and Fermi velocity", "method": {"name": "r²SCAN", "program": "The DFT code and BoltzTraP2 26.3.1", "known_error": "In our tests on 28 metals, its plasma frequencies missed the measured ones by 13% in the median and were mostly too high, most of all in the magnets Fe and FeSn, at 1.7 and 2.6 times the measured."}, "notes": ["BoltzTraP2 interpolated the bands from 196 irreducible k-points. The sums over the Fermi surface are at 300 K, without spin–orbit coupling. The plasma frequency is Drude's, unscreened. All electrons are taken to have one mean free path λ, which isn't calculated. Correlations that make electrons heavier are left out."], "values": {"plasma_frequency_eV": 4.77, "rms_fermi_velocity_1e5_m_per_s": 4.92, "resistivity_times_mean_free_path_1e-16_ohm_m2": 11.7, "lowest_plasma_frequency_eV": 4.64, "highest_plasma_frequency_eV": 5.03, "resistivity_times_mean_free_path_along_best_axis_1e-16_ohm_m2": 10.7, "resistivity_times_mean_free_path_along_worst_axis_1e-16_ohm_m2": 12.2}, "structure": {"cell": {"a": 3.859, "c": 6.576}, "sites": [["Ti", "1a", 0, 0, 0], ["Rh", "1c", 0.5, 0.5, 0], ["Rh", "4i", 0, 0.5, 0.2903], ["P", "1d", 0.5, 0.5, 0.5]], "relaxed_in": "r²SCAN", "starting_structure": "a calculated one from the Open Quantum Materials Database"}, "ground_state": {"method": "r²SCAN", "program": "dft", "energy_above_hull_meV_per_atom": 24, "magnetic_order": "none"}, "notes_on_the_results": {"notes": ["The plasma frequency is 4.64 eV in the ab plane and 5.03 along c, with a root mean square of 4.77. On their own k-mesh, these sums have 0.50 states per eV and atom at the Fermi level.", "The resistivity times λ is 12.2 × 10⁻¹⁶ Ω m² in the ab plane and 10.7 along c, with a harmonic mean of 11.7."]}, "run_times": {"this_property": ["r²SCAN single point with band energies, 2 runs (7 atoms, 432 k-points): 11 s (bands at 84 k-points) and 21 s (bands at 196 k-points) on 4 vCPUs.", "r²SCAN single point with band energies (7 atoms, 432 k-points, bands at 320 k-points): 12 s on 16 vCPUs (AMD EPYC).", "BoltzTraP2, band interpolation and Boltzmann transport, 2 runs (7 atoms, 9 bands): 5 s (84 irreducible k-points) and 6 s (196 irreducible k-points) on 4 vCPUs (AMD EPYC).", "Together these used 6.1 vCPU-minutes."]}}